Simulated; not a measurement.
{"formula": "TlGdMnSe3", "space_group": "Cmcm", "property": "Bader charges", "method": {"name": "r²SCAN+rVV10, with Bader's analysis of the density", "program": "our DFT code", "known_error": "In our tests on over 100 crystals, our DFT code's and VASP's mean charges of an element differed by 0.01 e in the median, and by about 0.3 e at most, in perchlorates, where our DFT code's match a calculation with all the electrons."}, "notes": ["A Bader charge is not an oxidation state: in a salt it's usually smaller, and in an alloy it also counts how the atoms share the space.", "Our own script averages the atoms' charges, and gives any maximum of the density on a bond between two like atoms of a non-metal or metalloid to those atoms.", "The values leave out spin–orbit coupling.", "The remaining notes are on the crystal's structure and ground state.", "Without a U, the gap in r²SCAN+rVV10 of a compound with moments on an open d shell can be several times too narrow.", "r²SCAN+rVV10 can choose the wrong magnetic order, or give one to a crystal that really has none."], "caution": "The crystal's structure or ground state is in some doubt; see the notes after the results.", "values": {"mean_charges_e": {"Tl": 0.61, "Gd": 1.83, "Mn": 1.01, "Se": -1.15}, "mean_basin_volumes_Å3": {"Tl": 30.5, "Gd": 17.3, "Mn": 13.8, "Se": 34.0}}, "structure": {"cell": {"a": 4.16, "b": 14.211, "c": 11.08}, "sites": [["Tl", "4c", 0, 0.2531, 0.25], ["Gd", "4a", 0, 0, 0], ["Mn", "4c", 0, 0.5421, 0.25], ["Se", "4c", 0, 0.9375, 0.25], ["Se", "8f", 0, 0.3666, 0.5594]], "relaxed_in": "r²SCAN+rVV10", "starting_structure": "a calculated one from the Open Quantum Materials Database"}, "ground_state": {"method": "r²SCAN+rVV10", "program": "our DFT code", "energy_above_hull_meV_per_atom": 34, "magnetic_order": "antiferromagnetic"}, "notes_on_the_results": {"notes": ["The remaining notes are on the crystal's structure and ground state.", "In its magnetic order, a distortion shifts atoms by up to 0.01 Å, which is averaged out in the structure that is given."]}, "run_times": {"this_property": ["Our DFT code, r²SCAN+rVV10 single point with Bader charges (24 atoms, 60 k-points, spin-polarised): 2.4 min on 16 vCPUs (AMD EPYC)."]}}